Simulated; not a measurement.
{"material": "amorphous Hf₉₅Zr₅ oxide", "family": "optical oxide films and glasses", "design": {"base": "Hf", "second": "Zr", "second_percent": 5, "third": null, "third_percent": 0, "fourth": null, "fourth_percent": 0}, "nominal_atomic_percent": {"Hf": 31.67, "O": 66.67, "Zr": 1.67}, "method": "One cell of this glass, which learned potentials quenched from the melt and DFT then relaxed. One cell's values scatter about the glass's. Springs kept the hot anions from pairing. So fast a quench leaves more disorder than a real glass has, and the composition may really crystallise or unmix. VASP then calculated the cells in r²SCAN+rVV10 at one k-point, without spin. A cell counts as relaxed if no force is over 0.15 eV/Å. A learned potential proposes how the ions follow a strain or a field, and directions in which it slides are pinned. That can leave one cell's modulus a fifth too high. The moduli are Voigt's averages, an upper bound. Neighbours are counted within 1.32 times the cation's usual distance to its three nearest anions, and their means are over the cations. The mean bond length averages each kind of bond's median. The formation energy is from the elements' crystals and molecules, whose runs had their own cutoff and k-meshes, with no correction. The electrons' responses are plain r²SCAN's. The spectrum is of independent electrons on a finer mesh, with the empty bands raised by HSE06's shift. Tauc's line is fitted where α is 30,000 to 200,000 per cm, and no gap is given where it ends well below the cells' lowest transitions. The index is at 633 nm, from ε∞ in a finite field, with that spectrum's dispersion.", "check_against_measurements": {"summary": "Against measurements on dense films and bulk glasses of oxides and oxynitrides, this method's mean error, and its root-mean-square error in a change, were: density 1% low and 5% (45 cases); Young's modulus 18% low and 21% (29 cases); index 1% high and 3% (34 cases); dielectric constant κ 3% low and 37% (76 cases); Tauc gap 13% low and 23% (31 cases, and 1 with no value). Over amorphous materials of all sorts, they were 1% high and 2% for 50 bond lengths, and 1% high and 13% for 53 coordination numbers. No formation energy or thermal conductivity was compared.", "properties": {"density": {"bar": "met", "least_change_taken_as_resolved": "12%"}, "Young's modulus": {"bar": "missed, with an error in a change of 21% (23% among films), against a bar of 11% and 64% for predicting no change", "least_change_taken_as_resolved": "26%"}, "refractive index": {"bar": "missed, with an error in a change of 4.1% among films, against a bar of 3.5% and 19% for predicting no change", "least_change_taken_as_resolved": "7%"}, "dielectric constant κ": {"bar": "missed, with an error in a change of 37% (45% among films), against a bar of 15% and 90% for predicting no change", "least_change_taken_as_resolved": "57%"}, "Tauc gap": {"bar": "missed, with an error in a change of 23%, against a bar of 9% and 39% for predicting no change", "least_change_taken_as_resolved": "26%"}, "mean bond length": {"bar": "missed, with an error in a change of 2.7% among films, against a bar of 2% and 22% for predicting no change", "least_change_taken_as_resolved": "4%"}, "mean coordination number": {"bar": "missed, with an error in a change of 13% (15% among films), against a bar of 10% and 69% for predicting no change", "least_change_taken_as_resolved": "17%"}}}, "atoms_in_the_cell": {"Hf": 32, "O": 66, "Zr": 1}, "density_g_per_cm3": 9.25, "youngs_modulus_gpa": 150.796, "mean_coordination": 6.394, "mean_bond_length_angstrom": 2.1, "formation_energy_ev_per_atom": -3.733, "static_dielectric_constant": 16.972, "refractive_index": 2.087, "tauc_gap_ev": 5.51, "bulk_modulus_gpa": 168.627, "shear_modulus_gpa": 55.811, "electronic_dielectric_constant": 4.229, "hse06_gap_between_levels_at_gamma_ev": 5.256, "failures": [], "structure_from_the_learned_potential": {"cubic_cell_side_angstrom": 10.738, "positions_angstrom": {"Hf": [[0.637, 4.196, 4.029], [7.614, 1.046, 0.148], [7.969, 8.635, 9.458], [10.258, 8.975, 6.791], [5.376, 3.315, 5.151], [1.324, 6.297, 1.427], [10.498, 0.132, 10.054], [3.962, 4.476, 2.133], [8.611, 7.222, 1.7], [2.649, 0.124, 7.521], [5.137, 7.394, 1.0], [9.135, 3.204, 7.997], [3.896, 5.58, 9.443], [6.733, 6.125, 7.406], [2.831, 1.394, 2.812], [5.629, 6.52, 4.163], [5.76, 1.109, 8.241], [5.564, 10.139, 2.697], [2.434, 9.163, 0.304], [4.895, 8.53, 6.973], [10.154, 10.495, 2.446], [2.47, 8.938, 3.961], [6.944, 4.284, 10.578], [9.927, 3.236, 0.546], [9.859, 5.836, 6.361], [10.574, 6.26, 9.408], [2.149, 3.719, 7.401], [2.292, 7.012, 6.683], [2.677, 1.917, 10.229], [7.868, 8.61, 4.592], [7.97, 1.132, 5.295], [8.082, 4.37, 3.202]], "O": [[2.915, 5.395, 0.555], [2.105, 5.019, 2.948], [9.501, 4.732, 4.715], [6.947, 7.913, 0.407], [7.341, 2.764, 4.24], [9.615, 0.822, 4.117], [3.382, 3.611, 9.251], [4.302, 6.531, 2.661], [2.17, 5.639, 8.286], [0.73, 2.062, 10.644], [0.955, 3.132, 5.77], [1.15, 5.62, 5.631], [6.847, 10.468, 4.271], [0.597, 10.608, 6.86], [4.102, 2.761, 3.661], [4.353, 9.181, 1.315], [8.151, 4.637, 6.994], [3.826, 3.516, 6.41], [1.201, 7.43, 10.432], [9.203, 1.764, 9.494], [5.883, 5.194, 5.743], [6.348, 8.06, 8.307], [8.816, 4.376, 9.763], [9.557, 1.206, 1.24], [4.321, 6.594, 7.479], [6.187, 0.681, 1.415], [6.929, 10.586, 9.173], [2.762, 0.387, 1.026], [1.202, 10.518, 3.501], [3.856, 10.484, 3.628], [4.804, 10.508, 6.966], [6.527, 2.462, 9.617], [9.271, 7.296, 10.512], [5.28, 5.199, 0.577], [3.983, 0.851, 9.072], [7.809, 2.944, 1.118], [10.317, 6.53, 2.375], [8.672, 10.004, 0.157], [9.722, 9.479, 8.681], [9.407, 1.884, 6.524], [0.484, 9.793, 0.888], [7.834, 5.397, 1.388], [1.192, 2.315, 3.419], [9.404, 7.573, 5.458], [3.901, 7.581, 10.188], [6.409, 1.979, 6.505], [5.972, 5.168, 8.931], [7.686, 6.446, 3.692], [2.905, 8.809, 7.524], [2.556, 0.801, 5.63], [1.249, 8.425, 5.417], [0.378, 7.242, 7.583], [9.95, 3.779, 2.486], [8.924, 8.966, 2.865], [3.847, 7.768, 5.138], [6.22, 8.256, 3.037], [1.702, 10.352, 9.468], [1.758, 1.938, 8.174], [10.65, 4.496, 7.904], [8.546, 9.892, 6.064], [0.304, 4.948, 0.151], [3.32, 2.77, 1.253], [5.784, 4.59, 3.327], [6.431, 7.719, 5.771], [8.653, 6.888, 8.011], [2.063, 8.108, 2.193]], "Zr": [[0.618, 1.217, 5.301]]}}, "structure_relaxed_by_dft": {"cubic_cell_side_angstrom": 10.718, "positions_angstrom": {"Hf": [[0.628, 4.194, 4.016], [7.607, 1.048, 0.139], [7.957, 8.609, 9.448], [10.238, 8.962, 6.787], [5.368, 3.306, 5.146], [1.349, 6.291, 1.441], [10.484, 0.132, 10.03], [3.964, 4.454, 2.136], [8.63, 7.201, 1.691], [2.644, 0.129, 7.49], [5.132, 7.372, 1.006], [9.084, 3.189, 7.976], [3.89, 5.561, 9.425], [6.702, 6.13, 7.389], [2.815, 1.398, 2.809], [5.606, 6.512, 4.161], [5.754, 1.104, 8.232], [5.552, 10.119, 2.682], [2.443, 9.144, 0.295], [4.876, 8.521, 6.971], [10.121, 10.471, 2.417], [2.453, 8.95, 3.974], [6.944, 4.291, 10.555], [9.911, 3.241, 0.55], [9.832, 5.822, 6.359], [10.586, 6.237, 9.398], [2.118, 3.719, 7.389], [2.283, 7.0, 6.674], [2.665, 1.903, 10.211], [7.853, 8.58, 4.581], [7.951, 1.125, 5.269], [8.069, 4.371, 3.212]], "O": [[2.925, 5.382, 0.562], [2.111, 5.005, 2.951], [9.473, 4.717, 4.72], [6.95, 7.866, 0.406], [7.324, 2.758, 4.225], [9.573, 0.836, 4.075], [3.357, 3.604, 9.236], [4.282, 6.517, 2.662], [2.149, 5.639, 8.288], [0.72, 2.07, 10.606], [0.969, 3.113, 5.739], [1.157, 5.598, 5.63], [6.83, 10.438, 4.259], [0.59, 10.602, 6.862], [4.098, 2.755, 3.652], [4.366, 9.177, 1.279], [8.121, 4.644, 6.986], [3.804, 3.511, 6.393], [1.217, 7.417, 10.42], [9.18, 1.752, 9.463], [5.855, 5.182, 5.739], [6.33, 8.052, 8.299], [8.816, 4.384, 9.742], [9.544, 1.208, 1.213], [4.309, 6.577, 7.466], [6.179, 0.698, 1.415], [6.927, 10.558, 9.155], [2.745, 0.386, 1.031], [1.169, 10.498, 3.496], [3.845, 10.461, 3.595], [4.791, 10.498, 6.941], [6.534, 2.477, 9.568], [9.292, 7.294, 10.501], [5.281, 5.189, 0.59], [3.982, 0.855, 9.052], [7.797, 2.935, 1.097], [10.316, 6.478, 2.404], [8.657, 9.978, 0.182], [9.702, 9.463, 8.674], [9.393, 1.887, 6.496], [0.488, 9.765, 0.877], [7.843, 5.38, 1.389], [1.173, 2.316, 3.395], [9.377, 7.551, 5.464], [3.896, 7.554, 10.166], [6.406, 1.976, 6.494], [5.959, 5.168, 8.921], [7.668, 6.445, 3.694], [2.891, 8.795, 7.518], [2.541, 0.753, 5.576], [1.226, 8.413, 5.426], [0.37, 7.223, 7.574], [9.92, 3.762, 2.49], [8.924, 8.929, 2.867], [3.832, 7.766, 5.132], [6.194, 8.233, 3.021], [1.711, 10.353, 9.452], [1.757, 1.928, 8.149], [10.631, 4.455, 7.875], [8.546, 9.881, 6.041], [0.322, 4.941, 0.171], [3.304, 2.764, 1.25], [5.777, 4.586, 3.328], [6.411, 7.706, 5.767], [8.632, 6.883, 8.013], [2.082, 8.109, 2.203]], "Zr": [[0.588, 1.206, 5.274]]}}, "run_times": ["melt and quench on the learned potential PET-MAD-S 1.6, 4 runs (99 atoms): 4,427 to 6,131 s each on 4 vCPUs (AMD EPYC).", "r²SCAN+rVV10 relaxation in VASP, 6 runs (99 atoms): 254 to 1,139 s each on 16 vCPUs (AMD EPYC, Intel Xeon).", "r²SCAN response to a field in VASP, 4 runs (99 atoms): 843 to 1,996 s each on 16 vCPUs (AMD EPYC, Intel Xeon).", "r²SCAN+rVV10 force constants in VASP, 4 runs (99 atoms): 534 to 1,005 s each on 16 vCPUs (AMD EPYC, Intel Xeon).", "r²SCAN+rVV10 elastic constants in VASP, 6 runs (99 atoms): 823 to 1,295 s each on 16 vCPUs (AMD EPYC, Intel Xeon).", "HSE06 levels in VASP, 4 runs (99 atoms): 173 to 1,068 s each on 16 vCPUs (AMD EPYC, Intel Xeon).", "r²SCAN optical spectrum in VASP, 4 runs (99 atoms): 512 to 818 s each on 16 vCPUs (AMD EPYC, Intel Xeon).", "melt and quench on the learned potential PET-MAD-S 1.6 (with VASP's single points, to correct its pressure), 2 runs (99 atoms): 7,315 to 7,684 s each on 4 vCPUs (AMD EPYC)."]}